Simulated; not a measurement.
{"formula": "Tl2U3S8", "space_group": "C2/m", "property": "electric field gradients and quadrupole couplings", "method": {"name": "r²SCAN+rVV10", "program": "dft", "known_error": "In our tests on 74 crystals, none a known magnet or with a U, 83 quadrupole couplings lay typically 10% from the measured ones, but small ones can be far off, and in four salts with nearly degenerate d orbitals Fe's Mössbauer splittings were mostly 1.6 to 3 times too large."}, "notes": ["The gradients are for atoms at rest. Vzz is the tensor's principal value of largest size. A coupling is the size of eQVzz/h, for the isotope's tabulated quadrupole moment Q (Stone, IAEA, INDC(NDS)-0833, 2021). A site's number counts its element's sites in the structure's order.", "Spin–orbit coupling is left out, which can move the gradients at and beside Tl and U. In our tests it moved some heavy elements' by next to nothing, and Bi's in Bi₂Se₃ by over half.", "We haven't compared a gradient at Tl with measurement, so the known error doesn't cover it.", "The gradients are those of the magnetic state, whose order, uneven filling of the orbitals or slight distortion can give a site a gradient or an asymmetry that the structure's symmetry forbids. Where it makes a site's atoms differ, the largest is given. An NQR line leaves out the hyperfine field of that order, which would split it.", "The remaining notes are on the crystal's structure and ground state.", "A partly filled 5f shell has several states in r²SCAN, and a calculation can end in one that is up to 0.1 eV per atom above the lowest, with another gap and another ranking of the magnetic orders.", "The ground state's moments on uranium are the spins alone, without the orbital moments that spin–orbit coupling brings. The real moments on uranium, and their order, may be quite different, or they may vanish.", "r²SCAN puts the filled 5f levels of uranium too high and the empty ones too low, which can close a gap, and then makes its magnetic order unreliable.", "r²SCAN+rVV10 can give a metal moments that are too large, or that the real one lacks, and can choose the wrong order."], "caution": "Some of these results are doubtful; see the notes after them.", "values": {"sites": {"Tl": {"Vzz_1e21_V_per_m2": -5.19, "asymmetry": 0.66}, "U1": {"Vzz_1e21_V_per_m2": null}, "U2": {"Vzz_1e21_V_per_m2": null}, "S1": {"Vzz_1e21_V_per_m2": -0.73, "asymmetry": 0.05, "Vzz_axis": "at 68° to its shortest bond (to U)", "isotope": "33S", "quadrupole_coupling_size_MHz": 1.22, "highest_NQR_line_MHz": 0.612}, "S2": {"Vzz_1e21_V_per_m2": 1.22, "asymmetry": 0.45, "Vzz_axis": "at 66° to its shortest bond (to U)", "isotope": "33S", "quadrupole_coupling_size_MHz": 2.06, "highest_NQR_line_MHz": 1.06}, "S3": {"Vzz_1e21_V_per_m2": 1.11, "asymmetry": 0.73, "Vzz_axis": "at 53° to its shortest bond (to U)", "isotope": "33S", "quadrupole_coupling_size_MHz": 1.86, "highest_NQR_line_MHz": 1.01}}}, "structure": {"cell": {"a": 14.722, "b": 8.079, "c": 6.908, "beta": 109.14}, "sites": [["Tl", "4i", 0.2728, 0, 0.8424], ["U", "2a", 0, 0, 0], ["U", "4h", 0, 0.2591, 0.5], ["S", "4i", 0.0994, 0, 0.4013], ["S", "4i", 0.3907, 0, 0.5383], ["S", "8j", 0.1004, 0.2243, 0.8934]], "relaxed_in": "r²SCAN+rVV10", "starting_structure": "a calculated one from the Open Quantum Materials Database"}, "ground_state": {"method": "r²SCAN+rVV10", "program": "dft", "energy_above_hull_meV_per_atom": 69, "magnetic_order": "ferrimagnetic", "kind_of_order_is_decided_in_this_method": false}, "notes_on_the_results": {"notes": ["In 10²¹ V/m², Vzz comes out as +26.3 (asymmetry 0.57) at U1 and −12.8 (asymmetry 0.36) at U2. That isn't given as a value, since the f shell may be partly filled, and this calculation can't be relied on for which of its orbitals are filled.", "By Löwdin's projections, S1's p orbital along the axis of Vzz holds 1.51 electrons, and the two across it 1.48 each on average; S2's p orbital along the axis of Vzz holds 1.48 electrons, and the two across it 1.49 each on average; S3's p orbital along the axis of Vzz holds 1.46 electrons, and the two across it 1.49 each on average. These counts move charge from anions to cations, so they compare only between sites with like neighbours, and to about 0.03 electron. In our tests an imbalance of under 0.2 electron followed the gradient poorly.", "At Tl, a coarser mesh of k-points may change the gradient by up to a quarter, or by 0.04 × 10²¹ V/m² where it is small.", "The remaining notes are on the crystal's structure and ground state.", "The magnetic order is undecided, since the lowest states are too close to rank with confidence.", "The ground state's bands, in r²SCAN+rVV10, touch or overlap only slightly, and that functional can close a real gap.", "Spin–orbit coupling takes the ground state's density of states at the Fermi level from 0.09 to 0.14 per eV per atom."]}, "run_times": {"this_property": ["r²SCAN+rVV10 single point with electric field gradients, 2 runs (13 atoms, spin-polarised): 1.7 min (216 k-points) and 3.2 min (512 k-points) on 16 vCPUs (AMD EPYC).", "r²SCAN+rVV10 single point (13 atoms, 216 k-points, spin-polarised): 80 s on 16 vCPUs (AMD EPYC).", "Together these used 99 vCPU-minutes."]}}